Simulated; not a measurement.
{"material": "amorphous SiO₂/largely crystalline HfO₂ with an oxide layer of 75% Nb and 25% B", "family": "dipole layers between amorphous silica and largely crystalline hafnia", "design": {"dopant": "Nb", "codopant": "B", "share": 25}, "added_cations_1e14_per_cm2": {"B": 1.81, "Nb": 5.44}, "method": "Learned potentials made this structure. NEP89 quenched the two films, and PET-MAD relaxed them, and then, with every mass set to 25 u, melted the middle of the stack at 5000 K, held it at 3200 K for 4.5 ps, cooled it to 1400 K in 9 ps and then to 100 K, and relaxed it. r²SCAN at 500 eV (PAW, Γ point, dipole correction) then relaxed it for up to 12 steps, towards 0.12 eV/Å. Atoms tagged 0 stayed where the potentials put them, and those tagged 2 moved as one body. The undoped stacks' and crystalline oxides' values were calculated beforehand in the DFT code, with the same PAW files. A threshold shift is the vacuum step of a blank, which is the same stack with a layer of HfO₂, less this stack's.", "check_against_measurements": "This method missed its check: for six elements, differences between mean shifts were 0.32 V off, where 0.25 was allowed and predicting no change gives 0.44. That supports a large change's direction, and not its size. The other quantities are unchecked. No measured shift was compared for B. No measured shift was compared for Nb.", "limits": "There is no silicon channel, gate metal or fixed charge, and the layer was put at the interface by hand. The potentials have no explicit long-range electrostatics. PET-MAD's energies favour large dipoles more than r²SCAN's do, so it probably exaggerates differences between layers. The slab's free faces can set its gap. The melt's height is fixed by an assumed volume for each oxide, which the added thickness mostly repeats.", "note": "This is one small glass. Its step scatters from glass to glass by 0.6 to 1.2 V, depending on the layer, so only the mean of many is a prediction. A state's shares are as the DFT code divides it among the atoms, and another division would give other shares.", "zero_of_the_shifts": "The blank only adds HfO₂ to HfO₂, which should shift nothing, yet its vacuum step lies 0.26 ± 0.05 V from that of the stack with no layer, for an unknown cause. So the zero of these shifts is unsure by about that much, and those from the blank were mostly more negative than the measured ones. This layer's mean shift is negative from the blank and positive from the stack with no layer, so the calculation doesn't show which way it moves a threshold.", "threshold_shift_of_all_cells_V": {"mean": -0.247, "standard_error": 0.063, "cells": 122, "mean_from_the_stack_with_no_layer": 0.011}, "r2SCAN": {"vacuum_step_hafnia_less_silica_eV": -1.518, "slab_gap_eV": 3.444, "highest_filled_state_shares": {"O": 0.96, "Si": 0.0, "Hf": 0.04, "Nb": 0.0, "B": 0.0}, "lowest_empty_state_shares": {"O": 0.33, "Si": 0.0, "Hf": 0.09, "Nb": 0.58, "B": 0.0}, "threshold_shift_V": 0.095, "largest_force_left_eV_per_angstrom": 0.033, "dopants": {"B": {"effective_coordination_number": 3.47, "oxygen_bond_angstrom": 1.426, "share_of_its_oxygens_on_Si": 0.0, "share_of_its_oxygens_on_Hf": 0.29}, "Nb": {"effective_coordination_number": 4.67, "oxygen_bond_angstrom": 1.929, "share_of_its_oxygens_on_Si": 0.14, "share_of_its_oxygens_on_Hf": 0.69}}, "Si_O_Si_bridges": 45, "oxygens_on_one_Si": 6, "O_O_bonds": 0}, "structure_from_the_learned_potentials": {"cell_angstrom": [10.5, 10.5, 29.0], "elements": "O O Si O O O O O O Si Si O Si Si Si O O O Si O O O Si O O O Si Si O O Si O O O Si O Si O O Si O O O O O Si O Si O Si Si O O Si Si Si O O O O O Si O O O O Si Si O O O O Hf Hf O Hf O O Hf O Hf O O Hf Hf O Hf O Hf O O O O O O Hf O O O O O Hf O Hf O O Hf Hf O O Hf O O O O O O O O O Hf O O O O Hf O O Hf Hf Hf O O Hf O Hf Hf O O O O O Hf O Nb O O O O O O Nb O O B O O O Nb O O Nb O Nb B O O O Nb O", "tags": "10000100011111010100010000011110100100011101110110011100100100010010101011121212111122212122221111112211112121212221212212112212111122222222112211111111111111111111111111", "positions_angstrom": [[3.753, 4.269, 12.914], [2.27, 1.735, 8.233], [4.449, 5.534, 6.035], [8.019, 7.15, 5.043], [8.524, 3.012, 6.267], [10.301, 5.167, 10.297], [5.318, 6.712, 5.295], [0.569, 9.319, 8.483], [6.514, 10.289, 7.533], [2.78, 0.741, 9.444], [2.391, 7.766, 11.537], [5.717, 8.642, 9.451], [0.753, 1.801, 11.447], [1.945, 10.339, 13.063], [6.81, 8.898, 8.351], [4.516, 7.973, 19.152], [5.598, 1.404, 5.67], [8.324, 9.047, 8.98], [6.651, 0.181, 5.935], [6.735, 7.722, 7.241], [9.37, 0.597, 7.686], [3.418, 0.559, 12.982], [8.494, 4.187, 7.38], [1.124, 5.967, 8.158], [9.398, 8.479, 6.734], [2.342, 7.92, 7.012], [1.857, 1.486, 6.645], [9.392, 3.866, 10.056], [4.075, 0.921, 10.447], [2.246, 5.176, 10.898], [5.079, 4.706, 13.71], [7.057, 4.287, 8.08], [3.812, 7.459, 10.832], [2.818, 5.676, 5.941], [5.484, 4.293, 8.425], [1.814, 2.909, 11.872], [4.62, 2.615, 6.168], [8.17, 0.663, 5.498], [8.886, 5.684, 6.964], [5.326, 8.006, 10.863], [2.064, 9.301, 11.829], [8.42, 4.685, 14.665], [1.88, 10.378, 6.413], [6.347, 6.739, 11.094], [9.897, 2.545, 10.898], [1.16, 5.881, 9.842], [4.791, 5.529, 7.631], [2.245, 4.369, 12.354], [5.244, 9.332, 11.831], [1.972, 9.331, 7.647], [1.638, 6.504, 6.692], [7.944, 4.394, 10.621], [0.663, 0.82, 12.766], [6.527, 5.09, 11.075], [9.27, 1.555, 6.363], [6.573, 7.714, 5.621], [1.235, 7.374, 10.466], [0.367, 1.914, 6.086], [4.869, 4.063, 5.436], [5.912, 1.21, 12.503], [4.868, 2.918, 7.769], [9.285, 6.987, 6.081], [3.149, 9.836, 8.639], [6.26, 4.631, 12.599], [9.59, 3.572, 8.408], [6.321, 9.27, 5.148], [4.63, 0.361, 11.896], [9.541, 9.507, 7.99], [1.429, 0.854, 10.336], [3.066, 2.214, 5.848], [5.404, 4.497, 10.026], [0.346, 6.641, 5.69], [3.042, 6.876, 18.123], [8.228, 4.918, 19.829], [4.578, 3.089, 17.814], [3.078, 0.746, 22.42], [4.641, 0.382, 18.144], [8.328, 9.837, 21.941], [4.694, 4.372, 19.729], [6.577, 7.432, 23.954], [9.627, 2.246, 17.567], [6.548, 0.574, 20.357], [10.202, 5.826, 20.245], [4.699, 9.964, 16.36], [10.078, 5.993, 22.431], [3.074, 4.619, 23.905], [8.331, 3.329, 23.528], [10.166, 0.597, 20.349], [4.829, 8.58, 23.525], [4.832, 6.249, 14.257], [1.329, 7.109, 22.139], [4.827, 1.864, 22.134], [4.828, 7.112, 22.136], [3.076, 9.87, 23.888], [7.946, 3.169, 16.539], [8.362, 10.183, 19.767], [9.602, 3.578, 19.176], [6.727, 3.873, 18.92], [1.338, 4.761, 13.675], [8.48, 0.817, 18.198], [10.076, 7.432, 23.954], [3.078, 5.992, 22.431], [3.06, 0.761, 16.155], [1.234, 4.233, 19.699], [3.22, 8.479, 16.67], [1.331, 5.521, 18.127], [6.577, 5.996, 22.428], [6.126, 4.041, 16.897], [10.082, 2.179, 23.948], [9.818, 8.744, 19.471], [8.328, 8.583, 23.526], [3.089, 0.095, 20.373], [8.333, 4.588, 21.948], [1.332, 1.863, 22.129], [1.324, 9.835, 21.941], [4.863, 5.69, 18.061], [6.58, 9.875, 23.897], [10.062, 6.106, 16.297], [4.833, 9.836, 21.942], [10.083, 4.621, 23.905], [1.218, 9.807, 19.851], [3.078, 2.176, 23.954], [6.401, 5.902, 20.315], [1.78, 0.226, 18.157], [4.824, 4.585, 21.949], [4.827, 3.328, 23.529], [0.445, 8.507, 16.988], [6.578, 4.622, 23.899], [10.334, 7.115, 18.421], [4.948, 9.891, 19.83], [1.164, 4.719, 15.646], [3.102, 5.658, 20.109], [8.327, 7.112, 22.137], [10.08, 0.744, 22.421], [6.578, 2.182, 23.95], [1.328, 8.579, 23.526], [6.578, 0.746, 22.422], [3.08, 7.429, 23.957], [10.077, 9.873, 23.896], [8.329, 1.863, 22.134], [10.097, 3.35, 15.742], [3.028, 3.137, 19.696], [1.331, 3.328, 23.527], [1.328, 4.584, 21.946], [3.451, 7.459, 14.693], [2.448, 3.327, 16.28], [2.616, 6.209, 15.996], [6.892, 8.698, 19.499], [8.166, 7.37, 13.769], [2.485, 7.153, 13.068], [1.109, 2.657, 18.267], [7.11, 0.954, 13.98], [7.994, 9.799, 13.828], [5.464, 3.842, 15.013], [8.711, 3.401, 15.258], [4.536, 8.92, 14.552], [10.485, 0.765, 16.286], [1.701, 7.919, 19.202], [2.902, 2.098, 17.628], [8.304, 6.553, 18.569], [8.421, 8.414, 15.783], [8.387, 6.384, 15.457], [1.717, 9.539, 14.466], [1.276, 10.012, 16.368], [8.198, 8.578, 14.454], [6.894, 5.964, 16.574], [6.091, 0.716, 15.44], [5.961, 8.419, 17.028], [6.318, 7.266, 18.39], [8.316, 2.305, 14.318]]}, "structure_after_r2SCAN": {"cell_angstrom": [10.5, 10.5, 29.0], "elements": "O O Si O O O O O O Si Si O Si Si Si O O O Si O O O Si O O O Si Si O O Si O O O Si O Si O O Si O O O O O Si O Si O Si Si O O Si Si Si O O O O O Si O O O O Si Si O O O O Hf Hf O Hf O O Hf O Hf O O Hf Hf O Hf O Hf O O O O O O Hf O O O O O Hf O Hf O O Hf Hf O O Hf O O O O O O O O O Hf O O O O Hf O O Hf Hf Hf O O Hf O Hf Hf O O O O O Hf O Nb O O O O O O Nb O O B O O O Nb O O Nb O Nb B O O O Nb O", "tags": "10000100011111010100010000011110100100011101110110011100100100010010101011121212111122212122221111112211112121212221212212112212111122222222112211111111111111111111111111", "positions_angstrom": [[3.74, 4.168, 12.715], [2.27, 1.735, 8.233], [4.449, 5.534, 6.035], [8.019, 7.15, 5.043], [8.524, 3.012, 6.267], [10.302, 5.13, 10.311], [5.318, 6.712, 5.295], [0.569, 9.319, 8.483], [6.514, 10.289, 7.533], [2.759, 0.734, 9.424], [2.388, 7.752, 11.407], [5.684, 8.647, 9.404], [0.698, 1.758, 11.366], [1.977, 10.31, 12.898], [6.81, 8.898, 8.351], [4.434, 7.861, 18.84], [5.598, 1.404, 5.67], [8.322, 9.047, 8.98], [6.651, 0.181, 5.935], [6.735, 7.722, 7.241], [9.37, 0.597, 7.686], [3.425, 0.574, 12.899], [8.494, 4.187, 7.38], [1.124, 5.967, 8.158], [9.398, 8.479, 6.734], [2.342, 7.92, 7.012], [1.857, 1.486, 6.645], [9.372, 3.851, 10.048], [4.057, 0.965, 10.386], [2.27, 5.135, 10.762], [5.015, 4.631, 13.561], [7.057, 4.287, 8.08], [3.813, 7.402, 10.737], [2.818, 5.676, 5.941], [5.484, 4.293, 8.425], [1.765, 2.873, 11.722], [4.62, 2.615, 6.168], [8.17, 0.663, 5.498], [8.886, 5.684, 6.964], [5.307, 7.992, 10.805], [2.175, 9.317, 11.64], [8.432, 4.594, 14.377], [1.88, 10.378, 6.413], [6.351, 6.751, 11.035], [9.826, 2.495, 10.86], [1.137, 5.851, 9.805], [4.791, 5.529, 7.631], [2.23, 4.32, 12.203], [5.209, 9.33, 11.748], [1.972, 9.331, 7.647], [1.638, 6.504, 6.692], [7.938, 4.406, 10.588], [0.666, 0.767, 12.676], [6.53, 5.106, 11.03], [9.27, 1.555, 6.363], [6.573, 7.714, 5.621], [1.194, 7.351, 10.403], [0.367, 1.914, 6.086], [4.869, 4.063, 5.436], [5.928, 1.213, 12.333], [4.868, 2.918, 7.769], [9.285, 6.987, 6.081], [3.149, 9.836, 8.639], [6.26, 4.635, 12.537], [9.59, 3.572, 8.408], [6.321, 9.27, 5.148], [4.624, 0.366, 11.801], [9.541, 9.507, 7.99], [1.372, 0.807, 10.261], [3.066, 2.214, 5.848], [5.393, 4.496, 10.015], [0.346, 6.641, 5.69], [2.968, 6.763, 17.867], [8.15, 4.817, 19.501], [4.527, 2.973, 17.554], [2.98, 0.624, 22.068], [4.548, 0.304, 17.841], [8.229, 9.716, 21.589], [4.617, 4.249, 19.404], [6.478, 7.311, 23.602], [9.561, 2.119, 17.257], [6.451, 0.464, 20.007], [10.106, 5.717, 19.902], [4.644, 9.919, 16.044], [9.979, 5.872, 22.079], [2.975, 4.498, 23.552], [8.233, 3.207, 23.175], [10.069, 0.488, 19.99], [4.731, 8.459, 23.173], [4.733, 6.152, 14.122], [1.231, 6.988, 21.786], [4.728, 1.743, 21.782], [4.73, 6.99, 21.784], [2.977, 9.748, 23.536], [7.913, 3.088, 16.249], [8.261, 10.079, 19.406], [9.521, 3.467, 18.856], [6.658, 3.74, 18.644], [1.326, 4.732, 13.507], [8.366, 0.698, 17.826], [9.978, 7.31, 23.602], [2.98, 5.871, 22.079], [2.995, 0.678, 15.846], [1.126, 4.097, 19.374], [3.16, 8.431, 16.403], [1.238, 5.364, 17.796], [6.479, 5.874, 22.076], [6.084, 3.918, 16.633], [9.983, 2.058, 23.595], [9.71, 8.644, 19.102], [8.23, 8.462, 23.174], [2.992, -0.015, 20.034], [8.234, 4.466, 21.596], [1.234, 1.742, 21.777], [1.225, 9.714, 21.588], [4.802, 5.578, 17.744], [6.482, 9.754, 23.545], [9.977, 6.024, 16.04], [4.735, 9.715, 21.59], [9.984, 4.5, 23.553], [1.113, 9.682, 19.517], [2.98, 2.054, 23.602], [6.321, 5.798, 19.973], [1.722, 0.105, 17.852], [4.725, 4.464, 21.596], [4.729, 3.207, 23.177], [0.4, 8.392, 16.673], [6.48, 4.501, 23.547], [10.238, 7.004, 18.084], [4.858, 9.774, 19.497], [1.12, 4.655, 15.472], [3.022, 5.551, 19.766], [8.228, 6.991, 21.785], [9.981, 0.623, 22.069], [6.479, 2.061, 23.598], [1.23, 8.458, 23.173], [6.479, 0.625, 22.07], [2.982, 7.308, 23.605], [9.979, 9.752, 23.544], [8.231, 1.742, 21.782], [10.08, 3.265, 15.498], [2.937, 3.032, 19.384], [1.232, 3.207, 23.175], [1.23, 4.463, 21.594], [3.379, 7.416, 14.509], [2.405, 3.242, 16.049], [2.561, 6.146, 15.8], [6.806, 8.589, 19.162], [8.143, 7.277, 13.469], [2.398, 7.105, 12.908], [1.03, 2.497, 17.998], [7.14, 0.874, 13.761], [8.0, 9.716, 13.548], [5.373, 3.68, 14.8], [8.708, 3.323, 14.983], [4.518, 8.827, 14.29], [10.43, 0.657, 15.969], [1.591, 7.785, 18.906], [2.845, 1.987, 17.367], [8.21, 6.445, 18.231], [8.354, 8.303, 15.496], [8.319, 6.292, 15.151], [1.736, 9.401, 14.224], [1.223, 9.909, 16.079], [8.168, 8.485, 14.158], [6.812, 5.844, 16.254], [6.109, 0.646, 15.218], [5.874, 8.33, 16.712], [6.244, 7.153, 18.045], [8.355, 2.216, 14.051]]}, "run_times": ["melt and quench of 2 cells with the learned potential PET-MAD, 64 runs (170 atoms): 2,084 to 5,626 s each on 4 vCPUs (AMD EPYC, Intel Xeon).", "r²SCAN relaxation, 126 runs (170 atoms): 123 to 1,141 s each on 16 vCPUs (AMD EPYC, Intel Xeon).", "HSE06 single point, 4 runs (170 atoms): 560 to 1,243 s each on 16 vCPUs (Intel Xeon)."]}